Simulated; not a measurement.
{"material": "amorphous SiO₂/largely crystalline HfO₂ with an oxide layer of 75% Po and 25% Lu", "family": "dipole layers between amorphous silica and largely crystalline hafnia", "design": {"dopant": "Lu", "codopant": "Po", "share": 75}, "added_cations_1e14_per_cm2": {"Lu": 1.81, "Po": 5.44}, "method": "Learned potentials made this structure. NEP89 quenched the two films, and PET-MAD relaxed them, and then, with every mass set to 25 u, melted the middle of the stack at 5000 K, held it at 3200 K for 4.5 ps, cooled it to 1400 K in 9 ps and then to 100 K, and relaxed it. r²SCAN at 500 eV (PAW, Γ point, dipole correction) then relaxed it for up to 12 steps, towards 0.12 eV/Å. Atoms tagged 0 stayed where the potentials put them, and those tagged 2 moved as one body. The undoped stacks' and crystalline oxides' values were calculated beforehand in the DFT code, with the same PAW files. A threshold shift is the vacuum step of a blank, which is the same stack with a layer of HfO₂, less this stack's.", "check_against_measurements": "This method missed its check: for six elements, differences between mean shifts were 0.32 V off, where 0.25 was allowed and predicting no change gives 0.44. That supports a large change's direction, and not its size. The other quantities are unchecked. No measured shift was compared for Lu. No measured shift was compared for Po.", "limits": "There is no silicon channel, gate metal or fixed charge, and the layer was put at the interface by hand. The potentials have no explicit long-range electrostatics. PET-MAD's energies favour large dipoles more than r²SCAN's do, so it probably exaggerates differences between layers. The slab's free faces can set its gap. The melt's height is fixed by an assumed volume for each oxide, which the added thickness mostly repeats.", "note": "This is one small glass. Its step scatters from glass to glass by 0.6 to 1.2 V, depending on the layer, so only the mean of many is a prediction. A state's shares are as the DFT code divides it among the atoms, and another division would give other shares.", "zero_of_the_shifts": "The blank only adds HfO₂ to HfO₂, which should shift nothing, yet its vacuum step lies 0.26 ± 0.05 V from that of the stack with no layer, for an unknown cause. So the zero of these shifts is unsure by about that much, and those from the blank were mostly more negative than the measured ones.", "threshold_shift_of_all_cells_V": {"mean": -0.796, "standard_error": 0.071, "cells": 125, "mean_from_the_stack_with_no_layer": -0.527}, "r2SCAN": {"vacuum_step_hafnia_less_silica_eV": -0.61, "slab_gap_eV": 2.844, "highest_filled_state_shares": {"O": 0.92, "Si": 0.0, "Hf": 0.03, "Po": 0.01, "Lu": 0.04}, "lowest_empty_state_shares": {"O": 0.49, "Si": 0.01, "Hf": 0.02, "Po": 0.47, "Lu": 0.01}, "threshold_shift_V": -1.066, "largest_force_left_eV_per_angstrom": 0.119, "dopants": {"Lu": {"effective_coordination_number": 5.1, "oxygen_bond_angstrom": 2.171, "share_of_its_oxygens_on_Si": 0.3, "share_of_its_oxygens_on_Hf": 0.3}, "Po": {"effective_coordination_number": 3.61, "oxygen_bond_angstrom": 2.075, "share_of_its_oxygens_on_Si": 0.19, "share_of_its_oxygens_on_Hf": 0.44}}, "Si_O_Si_bridges": 44, "oxygens_on_one_Si": 8, "O_O_bonds": 0}, "structure_from_the_learned_potentials": {"cell_angstrom": [10.5, 10.5, 30.0], "elements": "O O O O Si O O Si Si Si O O Si O O O O Si Si O O O O O Si Si O Si O O O O O Si Si Si O Si Si Si Si O O O O O O Si O O O O O O O O O O Si Si Si O O Si O O Si O O O Si O O O Hf O O Hf O O O Hf O O Hf O Hf Hf O O O O Hf Hf Hf O O O Hf Hf O O O O O O O Hf Hf Hf Hf O O Hf Hf O O O O Hf O O Hf Hf O Hf O Hf O O O Hf O O O O O O Hf O O O O O O O Po O O O O O Po O O Lu Lu Po O Po Po Po O O O O O", "tags": "01001011111001110110111010011010100000000111001001101010000100000110111021211212122221222112111221122222221111111222111112112112121212122222121111111111111111111111111", "positions_angstrom": [[6.782, 2.084, 7.703], [8.721, 8.645, 10.996], [2.41, 1.189, 8.5], [6.141, 0.869, 5.463], [9.898, 3.869, 12.012], [6.708, 7.78, 6.731], [5.672, 7.557, 12.327], [10.352, 0.94, 11.644], [10.208, 5.005, 9.982], [6.121, 8.909, 13.164], [3.363, 3.741, 13.017], [4.824, 8.987, 5.584], [7.979, 6.825, 7.15], [5.304, 2.279, 12.136], [4.748, 6.201, 10.027], [9.903, 6.516, 10.454], [10.348, 5.186, 8.385], [2.435, 0.396, 9.93], [8.568, 7.32, 10.084], [9.706, 1.882, 8.105], [1.317, 0.89, 10.995], [3.761, 6.123, 15.026], [9.013, 4.011, 10.592], [5.014, 4.557, 7.9], [5.232, 0.88, 11.341], [10.426, 5.354, 6.769], [1.465, 5.712, 6.318], [2.58, 5.323, 15.792], [2.161, 9.352, 9.521], [2.702, 5.34, 8.595], [0.753, 4.414, 11.134], [10.083, 3.88, 6.213], [9.268, 5.231, 16.969], [9.359, 0.531, 8.94], [7.016, 2.098, 6.09], [4.957, 0.007, 6.191], [5.346, 5.989, 5.641], [6.513, 0.741, 8.56], [1.21, 9.049, 8.223], [5.143, 7.518, 6.251], [9.977, 2.309, 6.559], [7.254, 6.491, 10.554], [5.973, 6.394, 16.963], [9.438, 2.624, 15.659], [9.336, 6.486, 6.274], [7.905, 10.429, 8.578], [3.779, 0.57, 10.746], [2.366, 6.455, 7.468], [0.948, 1.643, 6.224], [5.643, 10.188, 12.31], [6.187, 1.068, 10.075], [7.331, 5.355, 7.339], [3.162, 3.738, 15.999], [8.602, 1.874, 5.75], [4.014, 3.733, 10.342], [1.222, 7.476, 8.014], [6.362, 3.542, 5.69], [3.753, 7.246, 7.114], [2.174, 0.802, 6.904], [5.815, 6.335, 11.255], [5.979, 4.816, 6.62], [10.334, 9.829, 8.499], [5.356, 10.391, 7.789], [4.13, 4.898, 9.216], [1.809, 9.721, 6.876], [7.733, 9.064, 13.342], [4.539, 3.675, 11.901], [3.577, 0.885, 6.084], [9.285, 0.97, 10.464], [5.578, 4.936, 12.109], [9.157, 8.75, 12.582], [8.545, 7.534, 8.469], [7.621, 5.596, 22.71], [7.516, 4.622, 18.843], [2.369, 6.715, 23.007], [2.321, 6.998, 20.868], [3.789, 1.204, 14.674], [9.371, 1.464, 23.008], [9.403, 9.554, 20.624], [7.619, 8.122, 22.518], [4.13, 4.56, 18.825], [4.119, 4.131, 24.107], [4.111, 2.875, 22.524], [5.869, 8.088, 24.47], [2.369, 1.466, 23.008], [7.788, 7.216, 18.672], [5.871, 6.714, 23.002], [4.118, 9.38, 24.105], [2.372, 5.281, 24.537], [9.285, 1.732, 20.868], [0.56, 9.682, 18.733], [0.616, 8.121, 22.521], [7.65, 8.421, 20.403], [2.415, 0.554, 19.182], [4.11, 3.177, 20.397], [5.872, 5.28, 24.531], [0.617, 2.872, 22.526], [5.853, 9.507, 20.619], [5.815, 0.466, 19.119], [5.87, 1.464, 23.007], [9.37, 2.836, 24.478], [2.367, 8.088, 24.476], [5.869, 0.028, 24.534], [2.37, 0.03, 24.535], [4.119, 0.349, 22.715], [7.619, 2.872, 22.523], [5.966, 1.722, 20.788], [9.512, 5.674, 18.954], [7.606, 3.189, 20.406], [0.646, 3.156, 20.398], [4.092, 8.425, 20.397], [7.69, 6.69, 15.06], [5.52, 8.921, 14.661], [0.619, 9.377, 24.106], [7.62, 9.376, 24.104], [9.37, 0.027, 24.535], [5.847, 4.277, 20.656], [2.323, 9.527, 20.555], [5.99, 6.972, 20.789], [9.345, 0.532, 19.195], [9.311, 6.995, 20.824], [7.62, 0.347, 22.717], [2.374, 5.744, 19.126], [5.746, 5.741, 19.133], [9.369, 8.085, 24.473], [0.592, 8.317, 20.425], [2.395, 4.265, 20.654], [7.621, 4.13, 24.103], [5.776, 0.489, 16.944], [9.368, 5.279, 24.533], [2.316, 0.34, 17.081], [0.62, 4.128, 24.11], [0.607, 1.69, 18.993], [5.868, 2.839, 24.475], [2.376, 1.753, 20.889], [0.62, 0.345, 22.715], [0.622, 5.594, 22.717], [2.368, 2.839, 24.48], [9.371, 6.713, 23.004], [4.111, 8.124, 22.521], [7.791, 1.984, 18.695], [4.118, 5.598, 22.716], [7.6, 9.883, 18.876], [0.589, 7.03, 18.917], [6.319, 3.809, 15.886], [0.622, 0.196, 14.951], [9.198, 0.813, 14.991], [9.962, 7.642, 13.357], [9.354, 4.652, 13.262], [9.367, 4.255, 20.517], [9.585, 7.911, 16.342], [10.189, 2.302, 12.519], [7.507, 7.977, 16.684], [1.312, 4.995, 14.822], [4.147, 9.775, 18.79], [9.85, 6.012, 14.781], [8.026, 3.531, 17.017], [0.726, 9.319, 16.663], [9.512, 0.075, 16.952], [4.201, 10.203, 16.022], [2.328, 2.72, 14.481], [5.794, 5.537, 15.03], [4.104, 7.052, 18.997], [9.952, 10.219, 12.624], [2.222, 6.073, 17.129], [4.094, 1.768, 18.959], [0.697, 4.496, 18.857]]}, "structure_after_r2SCAN": {"cell_angstrom": [10.5, 10.5, 30.0], "elements": "O O O O Si O O Si Si Si O O Si O O O O Si Si O O O O O Si Si O Si O O O O O Si Si Si O Si Si Si Si O O O O O O Si O O O O O O O O O O Si Si Si O O Si O O Si O O O Si O O O Hf O O Hf O O O Hf O O Hf O Hf Hf O O O O Hf Hf Hf O O O Hf Hf O O O O O O O Hf Hf Hf Hf O O Hf Hf O O O O Hf O O Hf Hf O Hf O Hf O O O Hf O O O O O O Hf O O O O O O O Po O O O O O Po O O Lu Lu Po O Po Po Po O O O O O", "tags": "01001011111001110110111010011010100000000111001001101010000100000110111021211212122221222112111221122222221111111222111112112112121212122222121111111111111111111111111", "positions_angstrom": [[6.782, 2.084, 7.703], [8.711, 8.671, 10.949], [2.41, 1.189, 8.5], [6.141, 0.869, 5.463], [9.885, 3.898, 11.99], [6.708, 7.78, 6.731], [5.765, 7.631, 12.236], [10.391, 0.982, 11.61], [10.203, 5.014, 9.975], [6.205, 8.964, 13.121], [3.344, 3.744, 12.976], [4.824, 8.987, 5.584], [7.979, 6.825, 7.15], [5.349, 2.34, 12.109], [4.762, 6.221, 9.99], [9.928, 6.533, 10.439], [10.348, 5.186, 8.385], [2.454, 0.413, 9.932], [8.584, 7.323, 10.075], [9.706, 1.882, 8.105], [1.348, 0.999, 10.962], [3.748, 6.202, 14.751], [8.998, 4.032, 10.577], [5.014, 4.557, 7.9], [5.245, 0.928, 11.344], [10.426, 5.354, 6.769], [1.465, 5.712, 6.318], [2.603, 5.469, 15.627], [2.148, 9.37, 9.533], [2.702, 5.34, 8.595], [0.745, 4.41, 11.118], [10.083, 3.88, 6.213], [9.306, 5.585, 16.788], [9.359, 0.531, 8.94], [7.016, 2.098, 6.09], [4.957, 0.007, 6.191], [5.346, 5.989, 5.641], [6.513, 0.741, 8.56], [1.21, 9.049, 8.223], [5.143, 7.518, 6.251], [9.977, 2.309, 6.559], [7.289, 6.457, 10.526], [5.998, 6.831, 16.754], [9.43, 2.972, 15.628], [9.336, 6.486, 6.274], [7.905, 10.429, 8.578], [3.795, 0.571, 10.764], [2.366, 6.455, 7.468], [0.948, 1.643, 6.224], [5.685, 10.257, 12.324], [6.189, 1.089, 10.067], [7.331, 5.355, 7.339], [3.204, 3.922, 15.984], [8.602, 1.874, 5.75], [4.027, 3.749, 10.342], [1.222, 7.476, 8.014], [6.362, 3.542, 5.69], [3.753, 7.246, 7.114], [2.174, 0.802, 6.904], [5.837, 6.367, 11.205], [5.979, 4.816, 6.62], [10.334, 9.829, 8.499], [5.356, 10.391, 7.789], [4.13, 4.898, 9.216], [1.809, 9.721, 6.876], [7.82, 9.18, 13.296], [4.542, 3.717, 11.906], [3.577, 0.885, 6.084], [9.296, 0.996, 10.458], [5.559, 5.006, 12.103], [9.218, 8.817, 12.51], [8.545, 7.534, 8.469], [7.668, 6.115, 22.446], [7.522, 5.103, 18.612], [2.416, 7.234, 22.743], [2.367, 7.52, 20.6], [3.956, 1.357, 14.53], [9.418, 1.982, 22.744], [9.474, 10.056, 20.356], [7.666, 8.641, 22.254], [4.178, 5.04, 18.576], [4.166, 4.65, 23.843], [4.158, 3.393, 22.26], [5.917, 8.606, 24.206], [2.416, 1.985, 22.744], [7.888, 7.691, 18.395], [5.918, 7.232, 22.738], [4.166, 9.899, 23.841], [2.419, 5.8, 24.273], [9.332, 2.234, 20.584], [0.601, 10.177, 18.425], [0.663, 8.64, 22.257], [7.703, 8.91, 20.143], [2.456, 1.079, 18.883], [4.152, 3.673, 20.151], [5.92, 5.798, 24.266], [0.665, 3.391, 22.262], [5.871, 10.022, 20.343], [5.903, 0.977, 18.874], [5.918, 1.983, 22.743], [9.417, 3.355, 24.214], [2.414, 8.607, 24.212], [5.917, 0.547, 24.269], [2.418, 0.549, 24.27], [4.166, 0.868, 22.451], [7.666, 3.39, 22.259], [6.02, 2.239, 20.538], [9.555, 6.142, 18.731], [7.627, 3.692, 20.176], [0.688, 3.638, 20.141], [4.132, 8.92, 20.131], [7.832, 6.9, 14.944], [5.638, 8.873, 14.62], [0.666, 9.896, 23.842], [7.667, 9.895, 23.84], [9.418, 0.545, 24.271], [5.872, 4.794, 20.436], [2.38, 10.047, 20.236], [6.038, 7.499, 20.507], [9.38, 1.016, 18.939], [9.37, 7.504, 20.554], [7.668, 0.866, 22.452], [2.416, 6.221, 18.88], [5.769, 6.23, 18.896], [9.416, 8.604, 24.209], [0.649, 8.813, 20.161], [2.441, 4.772, 20.41], [7.668, 4.649, 23.839], [5.882, 0.909, 16.713], [9.416, 5.798, 24.268], [2.462, 0.866, 16.762], [0.668, 4.647, 23.846], [0.647, 2.177, 18.699], [5.916, 3.358, 24.211], [2.407, 2.262, 20.601], [0.668, 0.864, 22.451], [0.669, 6.113, 22.453], [2.416, 3.357, 24.216], [9.419, 7.232, 22.74], [4.158, 8.643, 22.257], [7.774, 2.44, 18.455], [4.166, 6.117, 22.452], [7.654, 10.356, 18.654], [0.64, 7.535, 18.629], [6.288, 4.226, 15.574], [0.599, 0.663, 14.801], [9.179, 1.252, 14.808], [10.056, 7.694, 13.208], [9.329, 4.697, 13.22], [9.399, 4.75, 20.272], [9.72, 8.251, 16.082], [10.15, 2.325, 12.52], [7.599, 8.306, 16.385], [1.331, 5.083, 14.708], [4.203, 10.243, 18.438], [9.934, 6.126, 14.669], [7.937, 3.97, 16.81], [0.681, 9.667, 16.42], [9.407, 0.355, 16.676], [4.267, 10.484, 16.044], [2.449, 2.752, 14.549], [5.792, 5.985, 14.816], [4.132, 7.552, 18.722], [10.064, 10.232, 12.556], [2.272, 6.399, 16.863], [4.159, 2.241, 18.719], [0.745, 4.985, 18.634]]}, "run_times": ["melt and quench of 2 cells with the learned potential PET-MAD, 64 runs (167 atoms): 2,198 to 5,566 s each on 4 vCPUs (AMD EPYC, Intel Xeon).", "r²SCAN relaxation, 126 runs (167 atoms): 464 to 2,508 s each on 16 vCPUs (AMD EPYC, Intel Xeon).", "HSE06 single point, 4 runs (167 atoms): 649 to 1,400 s each on 16 vCPUs (AMD EPYC, Intel Xeon)."]}